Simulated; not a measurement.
{"material": "amorphous SiO₂/largely crystalline HfO₂ with an oxide layer of 50% La and 50% Na, at 10.9×10¹⁴ cations/cm²", "family": "thinner and thicker dipole layers between amorphous silica and largely crystalline hafnia", "design": {"dopant": "Na", "codopant": "La", "share": 50, "cations": 12}, "added_cations_1e14_per_cm2": {"La": 5.44, "Na": 5.44}, "method": "Learned potentials made this structure. NEP89 quenched the two films, and PET-MAD relaxed them, and then, with every mass set to 25 u, melted the middle of the stack at 5000 K, held it at 3200 K for 4.5 ps, cooled it to 1400 K in 9 ps and then to 100 K, and relaxed it. r²SCAN at 500 eV (PAW, Γ point, dipole correction) then relaxed it for up to 12 steps, towards 0.12 eV/Å. Atoms tagged 0 stayed where the potentials put them, and those tagged 2 moved as one body. The undoped stacks' and crystalline oxides' values were calculated beforehand in the DFT code, with the same PAW files. A threshold shift is the vacuum step of a blank, which is the same stack with a layer of HfO₂, less this stack's. The blank's layer has as many cations as this one. What HSE06 adds to the blank is taken from a blank with eight. No cell was tested for whether bonds still join the silica to the hafnia.", "check_against_measurements": "At this dose the method failed its check. With La, Al and Y, mean shifts from the blank were 0.37 V off, where predicting no shift gives 0.29, though the three came out in the measured order. From the stack with no layer, which wasn't the check's zero, they were 0.20 V off. The measured values were interpolated or scaled from other doses, and the other elements and quantities are unchecked at this one. Measured with La alone, in other stacks: −55 mV for each 10¹⁴/cm² (Suarez-Segovia et al., IEEE Electron Device Letters), and −0.35 V from a cap of unknown dose (Sato et al., VLSI Symposium 2008). No measured shift was compared for Na.", "limits": "There is no silicon channel, gate metal or fixed charge, and the layer was put at the interface by hand. The potentials have no explicit long-range electrostatics. PET-MAD's energies favour large dipoles more than r²SCAN's do, so it probably exaggerates differences between layers. The slab's free faces can set its gap. The melt's height is fixed by an assumed volume for each oxide, which the added thickness mostly repeats.", "note": "This is one small glass. Its step scatters from glass to glass by 0.6 to 1.2 V, depending on the layer, so only the mean of many is a prediction. A state's shares are as the DFT code divides it among the atoms, and another division would give other shares.", "zero_of_the_shifts": "The blank only adds HfO₂ to HfO₂, which should shift nothing, yet its vacuum step lies 0.41 ± 0.05 V from that of the stack with no layer, for an unknown cause. So the zero of these shifts is unsure by about that much, and those from the blank were mostly more negative than the measured ones.", "threshold_shift_of_all_cells_V": {"mean": -1.613, "standard_error": 0.081, "cells": 126, "mean_from_the_stack_with_no_layer": -1.198}, "r2SCAN": {"vacuum_step_hafnia_less_silica_eV": 0.708, "slab_gap_eV": 3.442, "highest_filled_state_shares": {"O": 0.95, "Si": 0.0, "Hf": 0.05, "Na": 0.0, "La": 0.0}, "lowest_empty_state_shares": {"O": 0.69, "Si": 0.23, "Hf": 0.0, "Na": 0.03, "La": 0.05}, "threshold_shift_V": -2.837, "largest_force_left_eV_per_angstrom": 0.119, "dopants": {"La": {"effective_coordination_number": 5.21, "oxygen_bond_angstrom": 2.415, "share_of_its_oxygens_on_Si": 0.59, "share_of_its_oxygens_on_Hf": 0.45}, "Na": {"effective_coordination_number": 4.31, "oxygen_bond_angstrom": 2.382, "share_of_its_oxygens_on_Si": 0.61, "share_of_its_oxygens_on_Hf": 0.57}}, "Si_O_Si_bridges": 38, "oxygens_on_one_Si": 20, "O_O_bonds": 0}, "structure_from_the_learned_potentials": {"cell_angstrom": [10.5, 10.5, 30.0], "elements": "O Si O O O O O O O O O O O Si Si Si O O Si Si O O O O Si Si O Si Si O Si O Si O O O O Si O Si Si O O O Si O O O O O Si O O O O O O O Si O Si O Si O O Si Si Si Si O O O O Hf O O O Hf O O O Hf O O Hf O O Hf Hf O O Hf O O O O Hf O O O O Hf Hf O Hf O Hf Hf O Hf O O O Hf O O Hf O O Hf O O O Hf Hf O Hf O O O O Hf Hf O O Hf O O O O O Hf O O O O O O Na O Na La Na O O O La Na La O La O O O Na Na La La", "tags": "100110001110111100110010000011100110110001111101011010011110000111001100121121222111221122211111122121222221211212221121221121112212211221112221111111111111111111111111", "positions_angstrom": [[5.827, 8.757, 12.79], [8.002, 7.991, 6.104], [7.133, 3.147, 7.475], [8.024, 6.493, 9.566], [3.083, 5.387, 11.039], [8.863, 3.274, 5.567], [6.727, 7.056, 5.717], [1.797, 2.548, 8.554], [9.895, 7.078, 12.568], [3.745, 7.678, 17.484], [1.062, 6.855, 10.526], [3.029, 1.208, 6.64], [0.51, 9.294, 11.66], [0.487, 2.526, 15.873], [2.442, 4.396, 12.254], [5.082, 1.989, 17.162], [7.755, 9.486, 5.442], [6.931, 1.698, 5.218], [2.5, 8.879, 13.915], [4.499, 7.581, 16.068], [6.109, 5.636, 7.85], [7.339, 0.576, 7.578], [2.961, 2.914, 11.881], [2.779, 5.827, 8.456], [5.842, 5.8, 6.263], [6.678, 1.872, 8.345], [9.803, 2.257, 8.023], [6.895, 0.259, 6.02], [4.521, 8.846, 9.518], [2.013, 7.656, 12.925], [0.73, 7.659, 11.925], [10.271, 7.116, 8.235], [10.006, 3.238, 6.704], [3.34, 4.895, 13.541], [8.005, 2.917, 12.136], [5.298, 10.439, 6.022], [5.905, 5.376, 10.592], [4.92, 10.009, 12.318], [10.113, 4.796, 7.15], [2.876, 5.554, 6.856], [8.895, 7.682, 8.894], [7.275, 2.005, 9.856], [5.558, 0.916, 12.752], [4.759, 9.951, 10.679], [10.084, 10.033, 10.575], [8.99, 0.502, 11.312], [8.03, 8.326, 7.689], [3.384, 9.958, 13.014], [1.516, 6.285, 6.271], [1.315, 9.57, 14.721], [8.576, 2.06, 10.962], [4.183, 9.732, 8.188], [1.984, 2.871, 15.266], [0.881, 2.665, 6.055], [4.234, 6.1, 6.132], [9.202, 8.859, 9.929], [9.952, 2.605, 14.634], [3.283, 7.906, 9.963], [2.557, 6.458, 9.949], [3.01, 3.944, 6.662], [10.464, 6.344, 6.811], [6.355, 4.455, 5.448], [4.367, 0.51, 7.226], [0.899, 4.642, 12.56], [0.488, 0.431, 9.571], [6.371, 6.267, 9.357], [2.219, 2.569, 6.974], [7.271, 3.165, 5.862], [0.379, 2.009, 9.184], [5.757, 7.806, 9.342], [9.401, 7.14, 5.805], [5.075, 1.674, 8.128], [0.101, 3.672, 16.94], [9.178, 10.11, 24.354], [2.761, 7.823, 20.046], [7.123, 5.122, 18.173], [5.677, 8.646, 22.96], [10.105, 5.579, 20.708], [2.178, 0.869, 22.774], [2.178, 3.394, 22.962], [7.428, 0.903, 24.73], [4.601, 7.999, 19.269], [2.115, 0.412, 19.836], [7.391, 6.772, 14.1], [7.427, 7.528, 23.25], [3.926, 6.154, 24.722], [7.406, 10.439, 19.878], [3.312, 4.46, 15.526], [2.178, 10.111, 24.355], [3.929, 8.962, 24.782], [9.176, 0.864, 22.771], [5.594, 1.046, 20.515], [7.28, 2.108, 21.175], [10.028, 2.701, 10.419], [6.674, 7.649, 18.824], [9.894, 9.966, 20.215], [10.253, 9.362, 16.217], [3.928, 0.904, 24.725], [2.178, 8.644, 22.963], [1.197, 9.264, 17.984], [5.678, 6.12, 22.769], [2.053, 2.524, 20.413], [3.927, 2.279, 23.255], [9.177, 3.389, 22.966], [5.678, 4.863, 24.351], [7.424, 3.714, 24.78], [3.926, 7.53, 23.252], [2.178, 0.711, 17.805], [7.426, 8.962, 24.777], [8.958, 4.172, 18.074], [4.831, 9.775, 20.073], [0.429, 3.711, 24.78], [8.422, 4.562, 20.35], [5.678, 10.112, 24.354], [9.179, 8.641, 22.962], [0.425, 6.152, 24.73], [8.324, 8.748, 19.67], [4.893, 6.187, 20.094], [9.181, 6.113, 22.769], [1.263, 9.107, 20.016], [2.172, 6.118, 22.772], [3.928, 3.713, 24.78], [0.26, 2.065, 21.142], [8.988, 1.337, 20.475], [0.427, 7.524, 23.256], [9.855, 7.538, 15.535], [6.818, 5.839, 19.994], [2.185, 2.545, 18.47], [0.428, 8.96, 24.782], [7.427, 6.155, 24.722], [3.958, 2.254, 21.089], [2.177, 4.862, 24.353], [7.426, 2.276, 23.256], [8.909, 2.244, 18.711], [3.945, 0.775, 16.92], [0.428, 2.276, 23.254], [5.677, 3.396, 22.96], [7.766, 7.325, 21.042], [1.895, 5.673, 15.964], [1.189, 4.426, 20.459], [5.68, 0.87, 22.773], [9.178, 4.861, 24.354], [0.425, 0.901, 24.726], [0.262, 7.506, 21.004], [4.802, 6.046, 15.599], [5.56, 1.865, 18.701], [5.866, 8.42, 16.096], [8.436, 4.666, 16.028], [1.526, 6.694, 17.865], [4.466, 3.414, 16.758], [5.234, 10.38, 15.165], [7.579, 2.943, 14.633], [1.852, 1.46, 13.35], [0.555, 1.011, 16.577], [3.609, 8.216, 14.863], [5.912, 4.034, 13.44], [5.342, 2.991, 11.6], [9.624, 5.08, 11.199], [7.596, 6.9, 16.58], [8.9, 8.88, 17.75], [5.406, 6.284, 13.147], [9.9, 5.91, 18.717], [6.321, 1.644, 16.157], [8.774, 10.093, 15.167], [7.73, 0.54, 17.49], [2.955, 5.634, 20.78], [10.497, 5.404, 14.721], [8.268, 8.674, 13.454]]}, "structure_after_r2SCAN": {"cell_angstrom": [10.5, 10.5, 30.0], "elements": "O Si O O O O O O O O O O O Si Si Si O O Si Si O O O O Si Si O Si Si O Si O Si O O O O Si O Si Si O O O Si O O O O O Si O O O O O O O Si O Si O Si O O Si Si Si Si O O O O Hf O O O Hf O O O Hf O O Hf O O Hf Hf O O Hf O O O O Hf O O O O Hf Hf O Hf O Hf Hf O Hf O O O Hf O O Hf O O Hf O O O Hf Hf O Hf O O O O Hf Hf O O Hf O O O O O Hf O O O O O O Na O Na La Na O O O La Na La O La O O O Na Na La La", "tags": "100110001110111100110010000011100110110001111101011010011110000111001100121121222111221122211111122121222221211212221121221121112212211221112221111111111111111111111111", "positions_angstrom": [[6.01, 8.82, 12.672], [8.002, 7.991, 6.104], [7.133, 3.147, 7.475], [8.042, 6.48, 9.55], [3.116, 5.392, 10.998], [8.863, 3.274, 5.567], [6.727, 7.056, 5.717], [1.797, 2.548, 8.554], [9.95, 7.121, 12.53], [4.026, 7.99, 17.358], [1.118, 6.927, 10.494], [3.029, 1.208, 6.64], [0.518, 9.343, 11.648], [0.73, 2.68, 15.846], [2.534, 4.474, 12.283], [5.301, 2.116, 17.095], [7.755, 9.486, 5.442], [6.931, 1.698, 5.218], [2.667, 8.941, 13.837], [4.751, 7.763, 15.948], [6.109, 5.636, 7.85], [7.339, 0.576, 7.578], [3.026, 2.97, 11.956], [2.779, 5.827, 8.456], [5.842, 5.8, 6.263], [6.678, 1.872, 8.345], [9.803, 2.257, 8.023], [6.895, 0.259, 6.02], [4.587, 8.86, 9.5], [2.063, 7.734, 12.892], [0.779, 7.708, 11.899], [10.271, 7.116, 8.235], [10.006, 3.238, 6.704], [3.486, 5.036, 13.501], [8.072, 2.99, 12.107], [5.298, 10.439, 6.022], [5.926, 5.401, 10.591], [5.069, 10.055, 12.233], [10.113, 4.796, 7.15], [2.876, 5.554, 6.856], [8.895, 7.682, 8.894], [7.292, 2.03, 9.844], [5.679, 0.965, 12.692], [4.889, 9.998, 10.601], [10.08, 10.049, 10.557], [8.988, 0.527, 11.282], [8.03, 8.326, 7.689], [3.528, 9.982, 12.886], [1.516, 6.285, 6.271], [1.562, 9.691, 14.701], [8.595, 2.089, 10.942], [4.183, 9.732, 8.188], [2.217, 3.042, 15.231], [0.881, 2.665, 6.055], [4.234, 6.1, 6.132], [9.204, 8.868, 9.918], [10.194, 2.762, 14.605], [3.367, 7.913, 9.964], [2.6, 6.487, 9.945], [3.01, 3.944, 6.662], [10.464, 6.344, 6.811], [6.355, 4.455, 5.448], [4.367, 0.51, 7.226], [0.999, 4.742, 12.595], [0.477, 0.425, 9.529], [6.392, 6.277, 9.35], [2.219, 2.569, 6.974], [7.271, 3.165, 5.862], [0.384, 2.007, 9.179], [5.816, 7.822, 9.296], [9.401, 7.14, 5.805], [5.075, 1.674, 8.128], [0.332, 3.819, 16.913], [9.395, 10.25, 24.256], [2.945, 7.902, 19.873], [7.322, 5.228, 18.106], [5.895, 8.786, 22.863], [10.324, 5.732, 20.623], [2.395, 1.009, 22.676], [2.396, 3.534, 22.864], [7.646, 1.043, 24.632], [4.811, 8.149, 19.194], [2.352, 0.542, 19.766], [7.565, 6.796, 14.042], [7.644, 7.668, 23.152], [4.143, 6.294, 24.624], [7.613, 10.547, 19.839], [3.564, 4.606, 15.504], [2.396, 10.251, 24.257], [4.146, 9.102, 24.684], [9.393, 1.004, 22.673], [5.82, 1.172, 20.456], [7.501, 2.247, 21.077], [10.056, 2.715, 10.408], [6.875, 7.772, 18.74], [10.116, 10.094, 20.11], [10.442, 9.519, 16.178], [4.145, 1.044, 24.627], [2.395, 8.784, 22.865], [1.389, 9.404, 17.917], [5.896, 6.26, 22.671], [2.276, 2.641, 20.322], [4.145, 2.419, 23.157], [9.395, 3.529, 22.868], [5.895, 5.003, 24.253], [7.642, 3.854, 24.682], [4.144, 7.67, 23.154], [2.418, 0.827, 17.73], [7.644, 9.102, 24.679], [9.171, 4.301, 18.054], [5.033, 9.889, 20.044], [0.646, 3.851, 24.682], [8.66, 4.69, 20.242], [5.896, 10.252, 24.256], [9.397, 8.781, 22.864], [0.642, 6.292, 24.632], [8.549, 8.876, 19.598], [5.098, 6.321, 20.006], [9.398, 6.253, 22.672], [1.491, 9.247, 19.948], [2.389, 6.258, 22.674], [4.146, 3.853, 24.682], [0.476, 2.203, 21.038], [9.212, 1.451, 20.405], [0.645, 7.664, 23.158], [9.984, 7.738, 15.417], [7.012, 5.974, 19.915], [2.429, 2.653, 18.381], [0.646, 9.1, 24.684], [7.644, 6.295, 24.624], [4.187, 2.406, 20.993], [2.395, 5.002, 24.256], [7.644, 2.416, 23.158], [9.127, 2.358, 18.635], [4.168, 0.916, 16.809], [0.646, 2.416, 23.156], [5.895, 3.536, 22.862], [7.977, 7.451, 20.955], [2.165, 5.811, 15.997], [1.387, 4.565, 20.34], [5.898, 1.01, 22.675], [9.395, 5.001, 24.256], [0.643, 1.041, 24.628], [0.471, 7.656, 20.92], [5.049, 6.189, 15.609], [5.794, 1.941, 18.619], [6.129, 8.589, 15.85], [8.683, 4.81, 15.99], [1.814, 6.834, 17.898], [4.71, 3.563, 16.739], [5.459, 10.585, 15.047], [7.816, 3.088, 14.636], [1.949, 1.518, 13.412], [0.798, 1.158, 16.509], [3.821, 8.218, 14.688], [6.028, 4.107, 13.508], [5.392, 3.082, 11.694], [9.624, 5.071, 11.358], [7.791, 7.002, 16.541], [9.078, 9.035, 17.666], [5.59, 6.403, 13.13], [10.09, 6.085, 18.628], [6.542, 1.785, 16.083], [9.014, 10.31, 15.095], [7.893, 0.661, 17.459], [3.18, 5.73, 20.703], [10.741, 5.55, 14.774], [8.408, 8.774, 13.515]]}, "run_times": ["melt and quench of 2 cells with the learned potential PET-MAD, 64 runs (168 atoms): 3,001 to 10,819 s each on 4 vCPUs (AMD EPYC, Intel Xeon).", "r²SCAN relaxation, 126 runs (168 atoms): 140 to 1,086 s each on 16 vCPUs (AMD EPYC, Intel Xeon).", "HSE06 single point, 4 runs (168 atoms): 629 to 934 s each on 16 vCPUs (AMD EPYC, Intel Xeon)."]}